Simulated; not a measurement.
{"formula": "Ba6TeSe5", "space_group": "C2/m", "property": "dielectric response", "method": {"name": "r²SCAN perturbation theory for the field, and r²SCAN+rVV10 finite displacements for the vibrations, at 0 K", "program": "dft", "known_error": "In our tests against measurements, in r²SCAN, electronic permittivities of main-group and closed-shell compounds were typically 4% too high (65 crystals), and static ones under 20 were 4% off (85, mostly measured at room temperature)."}, "notes": ["The indices and the reflectance, at normal incidence, hold well below the gap and above the vibrations, and the polarisability is by Clausius and Mossotti's relation. A single permittivity is a mean over directions, and the single index and the reflectance follow from the mean electronic permittivity. The principal indices are listed lowest first, and the birefringence is their spread.", "Tensors have x along a and y in the plane of a and b, and a Born tensor is that of the atom at its site's listed position, with a row for each direction of the field. An element's sites are numbered in the structure's order.", "The listed frequencies are harmonic, at Γ and transverse, with each degenerate set given once. Stability away from Γ wasn't calculated.", "The values leave out spin–orbit coupling.", "The remaining notes are on the crystal's structure and ground state.", "The gap in r²SCAN+rVV10 is typically 20 to 30% too narrow, by our tests.", "With spin–orbit coupling a gap in r²SCAN+rVV10 is usually too narrow, so it needn't be nearer the real one than the gap without."], "structure": {"cell": {"a": 8.182, "b": 14.168, "c": 8.178, "beta": 109.5}, "sites": [["Ba", "4i", 0.2577, 0, 0.7442], ["Ba", "8j", 0.2435, 0.3284, 0.7458], ["Te", "2a", 0, 0, 0], ["Se", "2d", 0, 0.5, 0.5], ["Se", "4g", 0, 0.3331, 0], ["Se", "4h", 0, 0.1647, 0.5]], "relaxed_in": "r²SCAN+rVV10", "starting_structure": "a calculated one from the Alexandria database"}, "values": {"static_permittivity": 12.1, "electronic_permittivity": 4.91, "ionic_permittivity": 7.14, "refractive_index": 2.22, "principal_refractive_indices": [2.216, 2.216, 2.216], "birefringence": 0.001, "reflectance_below_the_gap": 0.143, "electronic_polarisability_Å3_per_formula_unit": 60.4, "static_permittivity_tensor": [[12.1, 0, 0], [0, 12.0, 0], [0, 0, 12.1]], "electronic_permittivity_tensor": [[4.91, 0, 0], [0, 4.91, 0], [0, 0, 4.91]], "born_charges_e": [{"site": "Ba1", "mean": 2.54, "tensor": [[2.57, 0, -0.03], [0, 2.5, 0], [-0.03, 0, 2.55]]}, {"site": "Ba2", "mean": 2.54, "tensor": [[2.52, 0.04, 0.02], [0.03, 2.56, 0.03], [0.02, 0.03, 2.53]]}, {"site": "Te", "mean": -2.39, "tensor": [[-2.39, 0, -0.01], [0, -2.41, 0], [-0.01, 0, -2.37]]}, {"site": "Se1", "mean": -2.57, "tensor": [[-2.6, 0, 0.06], [0, -2.55, 0], [0.06, 0, -2.58]]}, {"site": "Se2", "mean": -2.56, "tensor": [[-2.56, 0, 0], [0, -2.55, 0], [0, 0, -2.56]]}, {"site": "Se3", "mean": -2.57, "tensor": [[-2.56, 0, -0.03], [0, -2.58, 0], [-0.03, 0, -2.58]]}], "infrared_active_frequencies_cm-1": [65, 68, 68, 72, 90, 99, 100, 102, 102, 103, 106, 106, 111, 118, 120, 122, 128, 136], "permittivity_that_each_adds": [0.13, 0.07, 0.05, 0.0, 0.05, 0.42, 0.38, 0.31, 0.02, 1.12, 1.41, 1.24, 0.91, 0.09, 0.24, 0.37, 0.24, 0.1], "other_optical_frequencies_cm-1": [69, 70, 74, 77, 78, 81, 99, 103, 105, 109, 113, 114, 123, 124, 129], "highest_polar_longitudinal_frequency_cm-1": 171}, "ground_state": {"method": "r²SCAN+rVV10", "program": "dft", "energy_above_hull_meV_per_atom": 11, "magnetic_order": "none"}, "notes_on_the_results": {"notes": ["Of the 7.14 that the ions add to the mean permittivity, 1.41 comes from the vibration at 106 cm⁻¹ (kinetic energy 50% Se and 49% Ba), 1.24 from that at 106 cm⁻¹ (61% Se, 26% Ba and 12% Te) and 1.12 from that at 103 cm⁻¹ (55% Se, 22% Te and 22% Ba). The lowest vibration that adds 0.1 or more is at 65 cm⁻¹ (69% Ba and 28% Te), and adds 0.13. The polar vibrations' mean frequency, weighted by what each adds and taken over inverse squares, is 104 cm⁻¹.", "The lowest optical vibration's kinetic energy is 69% Ba and 28% Te, and the highest one's 90% Se.", "The structure's symmetry forbids piezoelectricity."]}, "run_times": {"this_property": ["r²SCAN+rVV10 finite-difference Γ-point phonons with their ground state (12 atoms, 36 k-points): 1.7 min on 16 vCPUs (AMD EPYC).", "r²SCAN DFPT permittivity and Born charges with their ground state (12 atoms, 36 k-points, further k-points of its own for the field's response): 31 s on 16 vCPUs (AMD EPYC).", "Together these used 35 vCPU-minutes."]}}